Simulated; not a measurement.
{"formula": "Ce5C2Cl9", "space_group": "P-1", "property": "band gap and magnetic moments under pressure", "method": {"name": "r²SCAN+U (U = 1 eV on Ce), from cells of slightly less and more volume with the shape and atoms relaxed, at 0 K", "program": "dft", "known_error": "In our tests of r²SCAN on nine mostly stiff crystals without moments, the gap's dE/d ln V was on average 1.0 eV from the measured one and its dE/dP 7 meV per GPa, though a soft crystal's error per GPa can be many times that, and those tests say nothing of a magnet's slopes."}, "notes": ["The remaining notes are on the crystal's structure and ground state.", "In our tests on UO₂, CeO₂ and CeF₃, the gap in r²SCAN+U was about 1 to 3 eV too narrow (against the measured gaps in Chen and Kaltsoyannis, J. Phys. Chem. C 126, 11426, 2022; Lukens et al., Chemical Science, 2023; and Itoh et al., Journal of Luminescence, 2009).", "r²SCAN+U can choose the wrong magnetic order, or give one to a crystal that really has none."], "caution": "Some of these results are doubtful; see the notes after them.", "structure": {"cell": {"a": 8.673, "b": 8.816, "c": 11.936, "alpha": 90.64, "beta": 84.64, "gamma": 120.97}, "sites": [["Ce", "2i", 0.1131, 0.2942, 0.5069], ["Ce", "2i", 0.1526, 0.7337, 0.7414], ["Ce", "2i", 0.1932, 0.3965, 0.9932], ["Ce", "2i", 0.2099, 0.1122, 0.2166], ["Ce", "2i", 0.3937, 0.6288, 0.2699], ["C", "2i", 0.1413, 0.3274, 0.3105], ["C", "2i", 0.1608, 0.3575, 0.188], ["Cl", "1a", 0, 0, 0], ["Cl", "1h", 0.5, 0.5, 0.5], ["Cl", "2i", 0.0303, 0.6586, 0.2579], ["Cl", "2i", 0.1926, 0.1053, 0.7231], ["Cl", "2i", 0.1792, 0.7197, -0.0224], ["Cl", "2i", 0.226, 0.6743, 0.5046], ["Cl", "2i", 0.2166, 0.0415, 0.4479], ["Cl", "2i", 0.4185, 0.5785, 0.7701], ["Cl", "2i", 0.4534, 0.2841, -0.0305], ["Cl", "2i", 0.4742, 0.9894, 0.2299]], "relaxed_in": "r²SCAN+U (U = 1 eV on Ce)", "starting_structure": "a calculated one from the Materials Project"}, "values": {"gap_slope_with_pressure_meV_per_GPa": -5.0, "gap_slope_with_log_volume_eV": 0.19, "least_direct_gap_slope_with_log_volume_eV": -0.11, "log_moment_slope_with_log_volume": null, "hydrostatic_bulk_modulus_GPa": 37.0}, "ground_state": {"method": "r²SCAN+U", "program": "dft", "energy_above_hull_meV_per_atom": 0, "band_gap_eV": 1.55, "magnetic_order": "ferrimagnetic", "kind_of_order_is_decided_in_this_method": false}, "notes_on_the_results": {"notes": ["With 2% less and more volume (steps of 0.02 in ln V), and the shape and atoms relaxed, in the same magnetic order, the pressure changes by +0.79 and −0.69 GPa, which is a bulk modulus of 37.0 GPa. Each 1% of volume changes a by 0.22%, b by 0.27% and c by 0.57%, and the angles too.", "The r²SCAN+U gap changes by −1 meV when squeezed and by +6 meV when stretched, so dE/d ln V is 0.19 eV and dE/dP is −5.0 meV per GPa. The two sides differ, so that slope is rough.", "The least direct gap changes by +1 meV when squeezed and by −3 meV when stretched, so its dE/d ln V is −0.11 eV and its dE/dP is 2.8 meV per GPa. The two sides differ, so that slope is rough.", "The integral of the spin density's size, which is 0.35 μB per atom, changes by −0.09% when squeezed and by +0.23% when stretched, but some spins turn over, so no slope is given.", "Its elastic constants didn't settle whether the structure is mechanically stable, and these results are for it with its symmetry kept.", "A slope of under 1 eV in the volume is within the method's error, so even its sign is unsure.", "The remaining notes are on the crystal's structure and ground state.", "The crystal's relaxation moved far from the starting structure.", "The magnetic order is undecided, since the lowest states are too close to rank with confidence."]}, "run_times": {"this_property": ["r²SCAN+U relaxation in a fixed cell, with its SCF unconverged, 8 runs (32 atoms, 75 k-points, spin-polarised): 30 to 36 min each on 16 vCPUs (AMD EPYC), summing to 4.4 h.", "r²SCAN+U relaxation in a fixed cell, 8 runs (32 atoms, 75 k-points, spin-polarised): from 99 min (3 steps) to 4.5 h (9 steps) on 32 vCPUs (AMD EPYC), summing to 28 h.", "r²SCAN+U relaxation in a fixed cell, 3 runs (32 atoms, 75 k-points, spin-polarised): from 69 min (5 steps) to 2.9 h (8 steps) on 16 vCPUs (AMD EPYC), summing to 5.4 h.", "r²SCAN+U single point with band energies, 3 runs (32 atoms, 75 k-points, spin-polarised): from 26 min (bands at 39 k-points) to 32 min (bands at 38 k-points) on 16 vCPUs (AMD EPYC), summing to 87 min.", "Together these used 1076 vCPU-hours."]}}